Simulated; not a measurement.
{"formula": "Mg2Si2AsP3", "space_group": "C2", "property": "point defect", "of": {"defect": "V on Mg's site"}, "method": {"name": "HSE06 supercell at one k-point, with the atoms held where r²SCAN left them after a search in PBEsol, and corrected for its size", "program": "VASP 6.6.1, with our DFT code for the band gap and the permittivities, and pydefect 0.10.1 for the correction", "known_error": "Twelve levels of V to Ni in five semiconductors, none an oxide or halide, lay 0.2 eV too near the valence band on average and up to 0.75."}, "notes": ["Charges from +3 to −3 were calculated, in a supercell of 48 atoms whose images lie 10.5 Å apart. There, at one mean-value k-point, away from Γ, VASP relaxed 36 defect structures with PBEsol, and then, with r²SCAN, the best at each charge that the defect held. A relaxation stops, often at its first step in the second functional, once it is predicted to gain under 4 meV more in the first or 8 meV in the second, and that gain is counted. One that runs out of steps may have up to 50 meV left. The size correction (after Kumagai and Oba) uses a static permittivity of 10.2 to 10.6 by axis.", "Where V has a partly filled d or f shell, its levels are less sure, since its structures and spins are r²SCAN's, and a hybrid too can misplace such a shell.", "Only the nearest neighbours are listed, so longer bonds may be left out.", "The remaining notes are on the crystal's structure and ground state.", "The gap in r²SCAN is typically 20 to 30% too narrow, by our tests."], "structure": {"cell": {"a": 11.771, "b": 5.752, "c": 5.788, "beta": 118.86}, "sites": [["Mg", "4c", 0.129, 0, 0.8723], ["Si", "4c", 0.127, 0.512, 0.3821], ["As", "2a", 0, 0.2937, 0], ["P", "2b", 0, 0.7171, 0.5], ["P", "4c", 0.2502, 0.2594, 0.7063]], "relaxed_in": "r²SCAN", "starting_structure": "a calculated one from the Open Quantum Materials Database"}, "values": {"host_band_gap_eV": 1.93, "stable_charges": [1, 0], "transition_levels": [{"charges": "+1/0", "above_valence_band_eV": 0.79, "below_conduction_band_eV": 1.14}]}, "ground_state": {"method": "r²SCAN", "program": "our DFT code", "energy_above_hull_meV_per_atom": 3, "magnetic_order": "none"}, "notes_on_the_results": {"notes": ["VASP then ran HSE06 on four of the defect's structures and on the perfect cell, with the atoms held. Those are the states that were stable in r²SCAN or might become so, and the hybrid hasn't tested any other charge. The valence-band top is the perfect cell's highest level, moved by r²SCAN's step from its k-point to the true top, and the gap of 1.9 eV is HSE06's by our DFT code.", "As the Fermi level rises through the gap, the defect's charge goes from +1 to 0. (+1/0) lies 0.79 eV above the valence-band top and 1.14 eV below the conduction-band bottom. No negative state was found to be stable in the gap (though the crossing (0/−1) lies only 0.27 eV inside the conduction band).", "Counting from the valence-band top, the study from r²SCAN's energies, in the same gap, has (+1/0) at 0.98 eV.", "At a charge of +1, with two unpaired electrons and 89% of the atoms' spin on one V, it has 3 P at 2.44 Å and 1 As at 2.52 Å, where Mg had 3 P at 2.55 Å and 1 As at 2.61 Å. At a charge of 0, with three unpaired electrons and 93% of the atoms' spin on one V, it has 3 P at 2.45 to 2.50 Å and 1 As at 2.59 Å, where Mg had 3 P at 2.55 Å and 1 As at 2.61 Å."]}, "run_times": {"this_property": ["Our DFT code, r²SCAN single point (8 atoms, 60 k-points): 11 s on 4 vCPUs (AMD EPYC).", "Our DFT code, HSE06 single point with band energies (8 atoms, 60 k-points, bands at 4 k-points): 62 s on 16 vCPUs (AMD EPYC).", "Our DFT code, r²SCAN single point with band energies (8 atoms, 5×5×5 k-mesh, bands at 4 k-points): 10 s on 4 vCPUs (AMD EPYC).", "Our DFT code, r²SCAN DFPT Γ-point phonons, permittivity and Born charges with their ground state (8 atoms, 96 k-points, further k-points of its own for the field's response): 38 s on 16 vCPUs (AMD EPYC).", "pydefect, finite-size charge corrections, 41 runs: 2 to 3 s each on 4 vCPUs (AMD EPYC), summing to 99 s.", "Its runs, timed or not, include those on the perfect crystal, and the semilocal search for the defect's structures."]}}